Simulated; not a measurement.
{"formula": "FePt9In2", "space_group": "P4/mmm", "property": "orbital make-up of the electronic states", "method": {"name": "r²SCAN, with Löwdin's projections of the states", "program": "our DFT code", "known_error": "In our tests on 61 crystals, our DFT code and VASP agreed within 0.05 eV on a centre and 1 point on a share nine times in ten, but another choice of orbitals often changes a share by 10 to 60% of itself, and typically moves a centre by 0.1 eV, or by 0.3 for an early metal's d and 0.7 for a metal's p."}, "notes": ["Our DFT code projects the states on free atoms' orbitals, made orthogonal by Löwdin's method, and our own script averages over energy, so counts and shares are approximate.", "A shell's centre is the mean energy of the middle 80% of its filled states, over all its element's atoms, and its marks are the means around their 10% and 90% points. Its count includes its share of the bonds, so a formally empty shell has one too.", "Energies are from the Fermi level, and states are counted down to −12 eV, or −17 for In 5s and In 5p. A shell may have gaps between its marks, so its centre is a mean and needn't be a level. Weight in a distant band can pull a mark far out, and the centre too.", "Densities of states are of both spins, and are converged to about 5%, except beside narrow peaks and in dips. Those at the Fermi level are averaged over about 0.1 eV, so beside a steep edge they take in its tail.", "The rest of the states lies in shells that aren't named, such as most elements' outer s, or in no orbital, as between the atoms. Most metals' empty p shells aren't projected on, so their neighbours' counts and shares take in part of that weight.", "These states are calculated without spin–orbit coupling, which would split In 5p and Pt 5d.", "The remaining notes are on the crystal's structure and ground state.", "r²SCAN can give a metal moments that are too large, or that the real one lacks, and can choose the wrong order."], "values": {"filled_shells": {"Fe 3d": {"electrons_per_atom": 6.3, "centre_eV": -4.22, "lower_mark_eV": -6.1, "upper_mark_eV": -1.4}, "Pt 5d": {"electrons_per_atom": 9.0, "centre_eV": -3.3, "lower_mark_eV": -5.8, "upper_mark_eV": -1.0}, "In 5s": {"electrons_per_atom": 1.2, "centre_eV": -6.45, "lower_mark_eV": -9.2, "upper_mark_eV": -0.7}, "In 5p": {"electrons_per_atom": 2.1, "centre_eV": -4.75, "lower_mark_eV": -7.7, "upper_mark_eV": -1.6}}, "states_at_the_fermi_level_per_eV_per_atom": 0.65, "mean_states_per_eV_per_atom_in_ranges_from_the_fermi_level": {"−1.5 to 0 eV": 0.91, "−0.3 to 0 eV": 0.77, "0 to 0.3 eV": 0.54, "0 to 1.5 eV": 0.48}, "shares_at_the_fermi_level_percent": {"Pt 5d": 83, "Fe 3d": 3, "In 5s": 3, "In 5p": 2, "the rest": 9}, "states_at_the_fermi_level_per_eV_per_atom_of_its_element": {"Fe 3d": 0.22, "Pt 5d": 0.72, "In 5s": 0.1, "In 5p": 0.095}}, "structure": {"cell": {"a": 3.977, "c": 11.901}, "sites": [["Fe", "1a", 0, 0, 0], ["Pt", "1c", 0.5, 0.5, 0], ["Pt", "2e", 0, 0.5, 0.5], ["Pt", "2h", 0.5, 0.5, 0.3289], ["Pt", "4i", 0, 0.5, 0.1563], ["In", "2g", 0, 0, 0.3297]], "relaxed_in": "r²SCAN", "starting_structure": "a calculated one from the Alexandria database"}, "ground_state": {"method": "r²SCAN", "program": "our DFT code", "energy_above_hull_meV_per_atom": 0, "magnetic_order": "ferromagnetic"}, "notes_on_the_results": {"notes": ["Within 1.5 eV of the Fermi level the density of states, per eV and atom and averaged over about 0.1 eV, is highest (1.48) at the lower end of that range. Within 1.5 eV of the Fermi level it is lowest (0.23) at +1.45 eV."]}, "run_times": {"this_property": ["Our DFT code, r²SCAN single point with density of states (12 atoms, 243 k-points, 1,734-point k-mesh for the density of states, spin-polarised): 44 s on 16 vCPUs (AMD EPYC)."]}}